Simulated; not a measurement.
{"formula": "Nb2SiTe4", "space_group": "P2_1/c", "property": "relaxed structure and formation energy", "method": {"name": "r²SCAN+rVV10", "program": "dft", "known_error": "On layered crystals in our tests, it missed measured formation enthalpies by 0.08 eV per atom and volumes by 1.9% on average. Its competing phases and elements may have used any of our builds. Put on one zero, their energies agreed within 0.13 meV per atom in nine of ten, but about one magnetic run in fifty ended in another state."}, "notes": ["A learned potential took the relaxation's first steps, and DFT finished it. No distortion of lower symmetry was looked for, except any that an order of spins or orbitals brings, so the crystal may be unstable against one.", "The values with spin–orbit coupling rest on a further run, with no atom moved. All the others leave it out.", "The hull is built from a list of measured and predicted phases of these elements, in the same method. Most of those were relaxed by a learned potential and then loosely by DFT, which in a few left the potential's cell as it was.", "In our tests the cohesive energies of 22 transition metals missed by 0.4 eV per atom on average, and a compound carries its elements' errors in proportion.", "A label such as Nb1 counts that element's sites, in the structure's order.", "The formation energy is relative to bcc Nb, diamond Si and trigonal Te."], "caution": "Some of these results are doubtful; see the notes after them.", "structure": {"cell": {"a": 6.36, "b": 7.924, "c": 15.003, "beta": 106.88}, "sites": [["Nb", "4e", 0.1466, 0.0367, 0.2497], ["Nb", "4e", 0.3536, 0.7124, 0.2501], ["Si", "4e", 0.2499, 0.1255, 0.7503], ["Te", "4e", 0.0631, 0.2347, 0.881], ["Te", "4e", 0.1156, 0.733, 0.8808], ["Te", "4e", 0.3845, 0.5176, 0.6188], ["Te", "4e", 0.4362, 0.017, 0.6193]], "relaxed_in": "r²SCAN+rVV10", "before_relaxation": {"source": "a calculated one from the Materials Project", "space_group": "P2_1/c", "cell": {"a": 6.394, "b": 7.977, "c": 15.511, "beta": 106.24}, "sites": [["Nb", "4e", 0.1469, 0.0368, 0.2499], ["Nb", "4e", 0.3533, 0.712, 0.2501], ["Si", "4e", 0.2501, 0.1255, 0.7504], ["Te", "4e", 0.0591, 0.234, 0.8766], ["Te", "4e", 0.1121, 0.7333, 0.8763], ["Te", "4e", 0.3876, 0.5181, 0.6233], ["Te", "4e", 0.4408, 0.0176, 0.6236]]}}, "values": {"formation_energy_eV_per_atom": -0.568, "energy_above_hull_meV_per_atom": 0, "cohesive_energy_eV_per_atom": 4.62, "band_gap_eV": 0.18, "gap_is_direct": false, "least_direct_gap_eV": 0.41, "density_g_per_cm3": 6.65, "volume_Å3_per_atom": 25.84, "magnetic_order": "none", "formation_energy_with_spin_orbit_eV_per_atom": -0.56, "band_gap_with_spin_orbit_eV": 0.18, "least_direct_gap_with_spin_orbit_eV": 0.41, "dimensions_of_bonding": 2, "is_polar": false, "nearest_neighbours_Å": {"Si–Te": 2.71, "Nb–Si": 2.76}, "neighbours": {"Nb1 and Nb2": "2 Si at 2.76 to 2.83 Å, 6 Te at 2.83 to 2.96 Å and 3 Nb (1 at 2.89 and 2 at 3.47 Å) [NbTe₆ trigonal prism]", "Si": "4 Te at 2.71 Å and 4 Nb (2 at 2.76 and 2 at 2.83 Å)", "Te1, Te2, Te3 and Te4": "1 Si at 2.71 Å and 3 Nb at 2.83 to 2.96 Å"}, "lowest_mixture_of_other_formulas": [{"formula": "Nb3SiTe6", "space_group": "Pnma", "share_of_atoms": 0.899, "formation_energy_eV_per_atom": -0.563, "structure_is_from": "the Materials Project"}, {"formula": "Si2Te3", "space_group": "P1", "share_of_atoms": 0.053, "formation_energy_eV_per_atom": -0.097, "structure_is_from": "our own calculations"}, {"formula": "NbSi2", "space_group": "P6_422", "share_of_atoms": 0.048, "formation_energy_eV_per_atom": -0.562, "structure_is_from": "the Materials Project"}], "energy_above_that_mixture_meV_per_atom": -29}, "measured": ["Measured on Nb2SiTe4 (monoclinic layered, P21/c): band gap 0.39 eV (77 K, scanning tunnelling spectroscopy).", "Measured on Nb2SiTe4 (monoclinic layered, P21/c): band gap 0.3 eV (single crystal, 77 K, ARPES)."], "notes_on_the_results": {"notes": ["With a gap as narrow as this crystal's, r²SCAN+rVV10 can put the wrong valley lowest, as it does in Ge.", "Through its 6 Te, each Nb shares a face with 1 Nb, and edges with 4 Nb and 3 Si. Through its 4 Te, Si shares edges with 6 Nb.", "The strongest bonds, judged by their lengths, form layers, and the shortest contact between those is Te–Te at 3.90 Å.", "Another structure of this formula, one from the Materials Project in space group P-1, is level with the crystal, and has nearly the same volume.", "The relaxed crystal is itself among the listed phases, one from the Materials Project, and the Materials Project or the COD lists a sample in its space group.", "No moments survive from a start with parallel spins.", "The band gap is indirect, from a point near k = (0.11, 0, −0.1) to a point near k = (0, 0.25, 0). At their nearest, the two edges' k-points lie 0.22 Å⁻¹ apart. The least direct gap lies at a point near k = (0, 0.16, 0). Here k is in the reciprocal axes of the conventional cell.", "Spin–orbit coupling changes the gap by at most a third, and on average narrows the direct gaps by under a third of the least one, so the bands are taken not to be inverted by it. Its band edges weren't searched for again with spin–orbit coupling, so its gap with that may be too wide.", "In r²SCAN+rVV10, a gap as narrow as this crystal's is often half the real one, or less."]}, "run_times": {"relaxation_and_ground_state": ["The learned potential PET-MAD, first guess at the structure, which DFT may not use (28 atoms): 12 s on 4 vCPUs (AMD EPYC).", "r²SCAN+rVV10 single point, 5 runs (28 atoms): from 10 s (24 k-points, light settings) to 28 s (96 k-points) on 16 vCPUs (AMD EPYC), summing to 84 s.", "r²SCAN+rVV10 relaxation, 2 runs (28 atoms): 25 s (60 k-points, 2 steps) and 33 s (30 k-points, 8 steps) on 16 vCPUs (AMD EPYC).", "r²SCAN+rVV10 single point with band energies, 2 runs (28 atoms, 36 k-points): 22 s (bands at 20 k-points) and 58 s (bands at 92 k-points) on 16 vCPUs (AMD EPYC).", "r²SCAN+rVV10+SOC single point with band energies (28 atoms, 24 k-points, bands at 16 k-points): 62 s on 16 vCPUs (AMD EPYC).", "Together these used 77 vCPU-minutes."]}}